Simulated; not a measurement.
{"formula": "MgCr4Se8", "space_group": "F-43m", "property": "magnetic ground state among collinear orders", "method": {"name": "r²SCAN", "program": "dft", "known_error": "On metals of V to Ni other than oxides and halides in our tests, it told rightly whether a magnet has a net moment or is an antiferromagnet in 82 of 96, made strong magnets' net moments 14% too large on average, and gave moments to 13 of 22 that have no magnetic order. Its competing phases and elements may have used one too. Put on one zero, their energies agreed within 0.13 meV per atom in nine of ten, but about one magnetic run in fifty ended in another state."}, "notes": ["The moments are spins alone, and a site's is that within a sphere whose radius is about 0.4 of its atom's shortest bond.", "A label such as Se1 counts that element's sites, in the structure's order.", "The polarisation is averaged over about 0.1 eV.", "Moments that are too large can reverse the polarisation's sign, as they do in iron.", "In our tests r²SCAN made most magnetic metals' net moments too large, a few by over half. A weak moment can be several times too large, and even a large one may not be real.", "Without a U, r²SCAN can turn an insulating sulfide or selenide with moments into a metal, as r²SCAN did GaV₄S₈ in our tests, though most such metals had no gap in HSE06 either."], "caution": "Some of these results are doubtful; see the notes after them.", "structure": {"cell": {"a": 10.46}, "sites": [["Mg", "4a", 0, 0, 0], ["Cr", "16e", 0.3815, 0.3815, 0.3815], ["Se", "16e", 0.1378, 0.1378, 0.1378], ["Se", "16e", 0.6205, 0.6205, 0.6205]], "relaxed_in": "r²SCAN", "starting_structure": "a calculated one from the Alexandria database"}, "values": {"magnetic_order": "ferromagnetic", "kind_of_order_is_decided_in_this_method": true, "net_moment_μB_per_formula_unit": 10.0, "magnetisation_T": 0.41, "site_moments_μB": {"Cr": 2.82, "Se1": -0.19, "Se2": -0.24}, "list_of_orders": [{"order": "parallel spins", "energy_meV_per_magnetic_atom": 0}, {"order": "spins opposed in none of the Cr–Cr pairs at 3.50 Å, half at 3.89 Å and half at 6.41 Å", "energy_meV_per_magnetic_atom": 52}, {"order": "spins opposed in none of the Cr–Cr pairs at 3.50 Å, 2/3 at 3.89 Å and 2/3 at 6.41 Å", "energy_meV_per_magnetic_atom": 66}, {"order": "spins opposed in 2/3 of the Cr–Cr pairs at 3.50 Å, none at 3.89 Å and 2/3 at 6.41 Å", "energy_meV_per_magnetic_atom": 74}]}, "ground_state": {"method": "r²SCAN", "program": "dft", "energy_above_hull_meV_per_atom": 46}, "notes_on_the_results": {"notes": ["By their coarse meshes of k-points, the list's energies can be several meV off.", "This is the lowest state found from seven collinear starts. The list's distances and energies, per Cr, are from rougher runs with fewer k-points, on the structure relaxed from parallel spins. With the two compared states relaxed and with the full k-points, the best other state lies 52 meV per Cr higher. The list leaves out further states, from +105 up.", "The minority spin has a gap of 1.60 eV, with the Fermi level within 0.05 eV of its lower edge."]}}